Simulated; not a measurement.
{"step": "Ti(N(CH3)2)2(CH3)Cl* → Ti(N(CH3)2)2Cl* + CH3*", "face": "Al₃Ti(110)", "about": "Part of a network of reactions for the thermal atomic layer deposition of Al3Ti on itself. The slab was cut from the crystal at rev-vdW-DF2's lattice (a = 3.833, c = 8.610 Å), and is 8.1 Å thick, with its lowest 57% of atoms held and Al outermost. In rev-vdW-DF2 it had the lowest surface energy of 23 endings of 9 low-index faces that aren't polar, each in its smallest cell, at chemical potentials midway between those of the film's equilibria with its two neighbouring solids. In rev-vdW-DF2's tests of this slab with Cl, CO and an adatom, a finer k-mesh than the energies' moved an energy of adsorption by up to 0.03 eV (1.9%), a wider cell (where the site was the same) by 0.007 eV (0.5%), and more held layers by 0.07 eV (4.5%), where the percentages are of those energies' mean size.", "method": "Plane-wave PAW DFT in our DFT code. rev-vdW-DF2 made the structures and vibrations, from starts that learned potentials proposed, and r²SCAN+rVV10, optB88-vdW and RPBE are single points on those structures. optB88-vdW is close kin to rev-vdW-DF2, so their agreement shows little, and RPBE has no dispersion, so it binds large fragments too weakly. A star marks what is adsorbed. Each fragment is alone in its cell on a clean face, where a film that grows is crowded and rough. Energies are electronic, with no zero-point energy unless they say so. The slab is Al66Ti18, with its lowest 48 atoms held, in a cell of 1.40 nm² by 25 Å, with a dipole correction. Its k-mesh is 2×2 shifted for structures and 3×3 shifted for energies, which are extrapolated from a Gaussian smearing of 0.2 eV. Each energy had a search for lower electronic states. rev-vdW-DF2's also tested for a magnet, and the other methods have spin only where it found one. Wavenumbers are with the slab held still, so by the reduced mass the stretch of a bond to one of its atoms is too low, by up to about half where that atom is much the lighter. Reactants and products are each at their lowest found, and apart, from runs that aren't among those timed here. Atoms count as bonded within 1.22 times the sum of their covalent radii plus 0.1 Å, and hollows of different stacking aren't told apart.", "search": "The learned potential PET-MAD began 18 scans and 40 guesses with the bonds half made, and refined the lowest, which it also tried at 24 other places. Another learned potential climbed from 32 copies of the lowest tops. DFT tried 4 of the lowest paths, and a lower one may exist. Moves between sites and conformers are taken to be faster than the step. One calculator jumped between all these structures, which is the likely cause of any warning on its trajectory's energy.", "known_errors": ["Against 15 barriers of small molecules on Ru, Rh, Ir and NiAl, derived from measurements (three are those of functionals that match molecular beams, one of them RPBE), the mean absolute error was 0.41 eV (46% of the mean size) in rev-vdW-DF2, 0.50 (55%) in r²SCAN+rVV10, 0.35 (39%) in optB88-vdW and 0.16 (18%) in RPBE. On average rev-vdW-DF2 put the 7 from the gas 0.56 eV (77%) too low, the 5 splittings on the surface 0.29 eV (31%) too low and the 3 recombinations 0.28 eV (22%) too high. In rev-vdW-DF2, 29 differences between them of over 0.2 eV (0.87 on average) were 58% off, and 86% had the right sign. So rev-vdW-DF2 missed our pass mark (0.2 eV and 25%, with differences under 50% off and 85% right in sign). RPBE met it. Trends between faces are barely tested. No measured case had a halogen, a precursor or a large ligand, or was on Mo or a silicide.", "In all 26 whole reactions that were checked against tabulated enthalpies (of metal halides, carbonyls and RuO₄), all four methods put the way from the gaseous precursor to the film too far uphill, by a mean 1.6 to 1.9 eV a molecule (47% to 57% of the mean size). Their spread doesn't show this error, and how it's shared among the steps is unknown.", "A random 162 steps were searched again on PET-MAD alone, about three times as hard and from another seed. In rev-vdW-DF2 its top was over 0.1 eV lower (about 14% of a typical barrier) in 24, and that much higher in 11. Only 10 of the lower ones were converged saddles that lead to the products, and those were at most 0.5 eV lower.", "As a test of the program alone, VASP made r²SCAN+rVV10 single points on the same structures for 1099 steps of smaller fragments without spin. Its barriers differed from our DFT code's by a mean 0.004 eV (0.6% of their mean size), and by at most 0.03."], "outcome": "The top is a saddle that was converged on DFT's forces, with a negative curvature along its mode. DFT relaxations from its two sides gave the structures before and after it. Those could stop at 0.05 eV/Å, so either may be a shelf and no true minimum.", "top_above_the_reactants_eV": {"rev-vdW-DF2": 0.48, "r²SCAN+rVV10": 0.55, "optB88-vdW": 0.46, "RPBE": 0.33, "range": "0.22 eV, 48% of their mean size (0.09 eV without RPBE)"}, "reaction_energy_eV": {"rev-vdW-DF2": -0.07, "r²SCAN+rVV10": -0.01, "optB88-vdW": -0.11, "RPBE": -0.48, "range": "0.47 eV, 281% of their mean size (0.10 eV without RPBE)", "signs": "too near zero to tell"}, "rates": {"about": "By transition-state theory, at kT/h over the highest in free energy of the top and the two sides, with no tunnelling, diffusion or count of equivalent paths. Where two fragments meet, a constant is per site, and is to be multiplied by both coverages. The adsorbate's atoms vibrate harmonically on a rigid slab, with imaginary modes and those under 50 cm⁻¹ raised to that, which understates the entropy of what is loosely bound.", "°C": [200, 300, 400], "forward": {"rev-vdW-DF2_zero_point_change_to_the_top_eV": -0.03, "rev-vdW-DF2_prefactor_over_the_top_at_300_°C_per_s": "1.8e+13", "log10_rate_constant_per_s": {"rev-vdW-DF2": [8.4, 9.3, 9.9], "r²SCAN+rVV10": [7.7, 8.7, 9.4], "optB88-vdW": [8.6, 9.5, 10.1], "RPBE": [10.0, 10.6, 11.0], "range": [2.3, 1.9, 1.6], "range_without_RPBE": [0.9, 0.8, 0.7]}}, "backward": {"rev-vdW-DF2_zero_point_change_to_the_top_eV": 0.04, "rev-vdW-DF2_prefactor_over_the_top_at_300_°C_per_s": "5.2e+10", "log10_rate_constant_per_s": {"rev-vdW-DF2": [4.4, 5.5, 6.2], "r²SCAN+rVV10": [4.3, 5.4, 6.1], "optB88-vdW": [4.3, 5.3, 6.1], "RPBE": [1.7, 3.2, 4.3], "range": [2.7, 2.3, 1.9], "range_without_RPBE": [0.1, 0.2, 0.1]}}}, "in_rev-vdW-DF2": {"apart": {"Ti(N(CH3)2)2(CH3)Cl*": "Ti to 4 Al and 1 Ti; C to 1 Al; N to 1 Al (×2); Cl to 1 Al", "Ti(N(CH3)2)2Cl*": "Ti to 4 Al and 1 Ti; N to 1 Al (×2)", "CH3*": "C to 1 Al"}, "along_the_path": {"before": {"eV_against_the_top_on_the_structures_mesh": -0.17, "parting_Ti1–C2_Å": 2.43, "bonded": "Ti to 4 Al and 1 Ti; C to 1 Al; N to 1 Al (×2); Cl to 1 Al"}, "top": {"eV_against_the_top_on_the_structures_mesh": 0.0, "parting_Ti1–C2_Å": 3.38, "bonded": "Ti to 4 Al and 1 Ti; C to 1 Al; N to 1 Al (×2)"}, "after": {"eV_against_the_top_on_the_structures_mesh": -0.62, "parting_Ti1–C2_Å": 5.21, "bonded": "Ti to 4 Al and 1 Ti; C to 1 Al; N to 1 Al (×2)"}}, "at_the_top": {"bonds_to_the_slab_Å": {"Ti1–Ti(s)": [2.79], "Ti1–Al(s)": [2.83, 2.87, 3.08, 3.1], "C2–Al(s)": [2.06], "N10–Al(s)": [1.99], "N19–Al(s)": [2.02]}, "own_bonds_Å": {"Ti1–N10": 2.19, "C6–N10": 1.48, "N10–C11": 1.49, "Ti1–N19": 2.16, "C15–N19": 1.48, "N19–C20": 1.48, "Ti1–Cl24": 2.3}, "bader_charge_e": -1.62, "bader_charges_e": {"Ti1": 1.27, "C2": -0.66, "C6": 0.3, "N10": -1.35, "C11": 0.3, "C15": 0.29, "N19": -1.35, "C20": 0.28, "Cl24": -0.66}, "work_function_eV": {"clean": 4.3, "with_it": 3.74}, "d_band_centre_of_the_bonded_atoms_when_clean_eV": 1.23, "largest_move_of_a_slab_atom_Å": 0.21, "wavenumbers_cm-1": "47i 65 76 79 92 105 120 168 176 183 190 203 210 221 242 258 263 269 285 300 333 364 375 391 409 418 510 531 609 637 878 886 1008 1015 1063 1068 1078 1081 1116 1120 1157 1187 1194 1376 1380 1383 1391 1407 1409 1413 1422 1429 1436 1441 1445 1453 1464 2867 2890 2891 2897 2898 2925 2937 2943 2956 2961 2999 3002 3008 3019 3060", "structure_Å": "Ti1 0.00 0.00 1.58; C2 -2.35 -2.37 2.15; H3 -3.34 -1.87 2.23; H4 -1.75 -1.95 2.98; H5 -2.50 -3.44 2.33; C6 2.28 1.83 2.83; H7 3.02 1.18 2.33; H8 2.14 1.46 3.86; H9 2.73 2.84 2.88; N10 1.01 1.88 2.09; C11 0.23 2.98 2.72; H12 0.83 3.90 2.72; H13 -0.70 3.19 2.18; H14 -0.03 2.73 3.76; C15 0.65 -2.90 2.91; H16 -0.22 -3.37 2.44; H17 0.37 -2.59 3.93; H18 1.45 -3.66 2.98; N19 1.14 -1.75 2.11; C20 2.46 -1.39 2.67; H21 2.37 -0.99 3.70; H22 2.98 -0.66 2.04; H23 3.11 -2.29 2.73; Cl24 -1.93 0.78 2.55; Ti(s) -0.27 -0.07 -1.20; Al(s) -1.69 -2.21 0.20; Al(s) 1.14 2.15 0.13; Al(s) 1.12 -2.22 0.15; Al(s) -1.68 2.01 -0.03"}}, "run_times": ["a search for a fragment's poses with the learned potential PET-MAD (108 atoms): 722 s on 16 vCPUs (AMD EPYC).", "a search for a step's saddles with the learned potential PET-MAD (108 atoms): 914 s on 16 vCPUs (AMD EPYC).", "rev-vdW-DF2 search for a saddle and its ends in our DFT code, with the learned potential PET-MAD choosing the steps, 2 runs (108 atoms): 722 to 826 s each on 16 vCPUs (AMD EPYC).", "rev-vdW-DF2 relaxation of a slab in our DFT code (84 atoms): 22 s on 16 vCPUs (AMD EPYC).", "rev-vdW-DF2 single point on a slab in our DFT code, with a search for lower electronic states, 3 runs (84 to 108 atoms): 16 to 293 s each on 16 vCPUs (AMD EPYC).", "r²SCAN+rVV10 single point on a slab in our DFT code, with a search for lower electronic states, 2 runs (84 to 108 atoms): 87 to 303 s each on 16 vCPUs (AMD EPYC, Intel Xeon).", "optB88-vdW single point on a slab in our DFT code, with a search for lower electronic states, 2 runs (84 to 108 atoms): 23 to 191 s each on 16 vCPUs (AMD EPYC, Intel Xeon).", "RPBE single point on a slab in our DFT code, with a search for lower electronic states, 2 runs (84 to 108 atoms): 21 to 60 s each on 16 vCPUs (AMD EPYC, Intel Xeon).", "searches for saddles and their ends with a learned potential, and not DFT (108 atoms): 10 s on one shared H100.", "rev-vdW-DF2 force constants of an adsorbate by finite differences in our DFT code, 4 runs (108 atoms): 574 to 1,963 s each on 16 vCPUs (AMD EPYC, Intel Xeon)."]}